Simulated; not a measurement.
{"formula": "LaAu2Al4Ge", "space_group": "P4/nmm", "property": "relaxed structure and formation energy", "method": {"name": "r²SCAN", "program": "our DFT code", "known_error": "On alloys and other crystals with few anions or none in our tests, it missed measured formation enthalpies by 0.05 eV per atom and volumes by 1.5% on average. Its competing phases and elements may have used any of our builds. Put on one zero, their energies agreed within 0.13 meV per atom in nine of ten, but about one magnetic run in fifty ended in another state."}, "notes": ["A learned potential took the relaxation's first steps, and DFT finished it. No distortion of lower symmetry was looked for, except any that an order of spins or orbitals brings, so the crystal may be unstable against one.", "The values with spin–orbit coupling rest on a further run, with no atom moved. All the others leave it out. In our tests on six compounds, our DFT code and VASP differed by 0.01 eV per atom on average in the coupling's effect on the formation energy.", "The hull is built from a list of measured and predicted phases of these elements, in the same method. Most of those were relaxed by a learned potential and then loosely by DFT, which in a few left the potential's cell as it was.", "In our tests the cohesive energies of 22 transition metals missed by 0.4 eV per atom on average, and a compound carries its elements' errors in proportion.", "The states at the Fermi level are averaged over about 0.1 eV.", "A label such as Au1 counts that element's sites, in the structure's order.", "The formation energy is relative to double hcp La, fcc Au, fcc Al and diamond Ge.", "Our list of phases has no other structure of this formula, so none was compared."], "values": {"formation_energy_eV_per_atom": -0.676, "energy_above_hull_meV_per_atom": 0, "cohesive_energy_eV_per_atom": 4.3, "band_gap_eV": 0.0, "states_at_fermi_level_per_eV_per_atom": 0.19, "unenhanced_sommerfeld_coefficient_mJ_per_K2_per_mol_of_atoms": 0.45, "density_g_per_cm3": 7.59, "volume_Å3_per_atom": 19.5, "magnetic_order": "none", "formation_energy_with_spin_orbit_eV_per_atom": -0.708, "band_gap_with_spin_orbit_eV": 0.0, "states_at_fermi_level_with_spin_orbit_per_eV_per_atom": 0.18, "dimensions_of_bonding": 3, "is_polar": false, "nearest_neighbours_Å": {"Au–Ge": 2.55, "Au–Al": 2.56, "La–Ge": 3.31}, "neighbours": {"La": "4 Ge at 3.31 Å, 4 Au at 3.33 Å and 8 Al at 3.47 Å", "Au1": "8 Al at 2.60 Å [cube]", "Au2": "1 Ge at 2.55 Å, 4 Al at 2.56 Å and 4 La at 3.33 Å", "Al": "3 Au (1 at 2.56 and 2 at 2.60 Å), 1 Ge at 2.64 Å, 5 Al (1 at 2.88, 2 at 3.03 and 2 at 3.10 Å) and 2 La at 3.47 Å", "Ge": "1 Au at 2.55 Å, 4 Al at 2.64 Å and 4 La at 3.31 Å"}, "lowest_mixture_of_other_formulas": [{"formula": "LaAu4Al8Ge", "space_group": "I4/mmm", "share_of_atoms": 0.583, "formation_energy_eV_per_atom": -0.596, "structure_is_by_analogy": true}, {"formula": "LaAuAl2Ge", "space_group": "I4mm", "share_of_atoms": 0.417, "formation_energy_eV_per_atom": -0.741, "structure_is_from": "our own calculations"}], "energy_above_that_mixture_meV_per_atom": -20}, "structure": {"origin_choice": 2, "cell": {"a": 6.13, "c": 8.302}, "sites": [["La", "2a", 0.75, 0.25, 0], ["Au", "2b", 0.75, 0.25, 0.5], ["Au", "2c", 0.25, 0.25, 0.1577], ["Al", "8j", 0.0032, 0.0032, 0.3264], ["Ge", "2c", 0.25, 0.25, 0.8501]], "relaxed_in": "r²SCAN", "before_relaxation": {"source": "a guess, made by putting other elements into another crystal's structure, and relaxing or resizing it with learned potentials", "space_group": "P4/nmm", "origin_choice": 2, "cell": {"a": 6.166, "c": 8.277}, "sites": [["La", "2a", 0.75, 0.25, 0], ["Au", "2b", 0.75, 0.25, 0.5], ["Au", "2c", 0.25, 0.25, 0.1598], ["Al", "8j", 0.0021, 0.0021, 0.3258], ["Ge", "2c", 0.25, 0.25, 0.8508]]}}, "notes_on_the_results": {"notes": ["The relaxed crystal is itself among the listed phases, one built by analogy with a form of LaAu₂Al₄Si.", "No lower state came from starting with parallel spins.", "Its electrons could fill whole bands, but these overlap the next by at least 1.42 eV."]}, "run_times": {"relaxation_and_ground_state": ["The learned potential PET-MAD, first guess at the structure, which DFT may not use (16 atoms): 14 s on 4 vCPUs (AMD EPYC).", "Our DFT code, r²SCAN single point, 5 runs (16 atoms): from 9 s (96 k-points, light settings) to 32 s (256 k-points) on 4 vCPUs (AMD EPYC), summing to 89 s.", "Our DFT code, r²SCAN relaxation (16 atoms, 108 k-points, 6 steps): 11 s on 16 vCPUs (AMD EPYC).", "Our DFT code, r²SCAN single point with band energies (16 atoms, 150 k-points, bands at 88 k-points): 14 s on 16 vCPUs (AMD EPYC).", "Our DFT code, r²SCAN single point with density of states (16 atoms, 64 k-points, 512-point k-mesh for the density of states): 10 s on 16 vCPUs (AMD EPYC).", "Our DFT code, r²SCAN+SOC single point with density of states (16 atoms, 64 k-points, 512-point k-mesh for the density of states): 29 s on 16 vCPUs (AMD EPYC).", "Together these used 24 vCPU-minutes."]}}